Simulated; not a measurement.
{"formula": "Nd3CuSnS7", "space_group": "P6_3", "property": "refractive index and optical absorption", "method": {"name": "r²SCAN by independent particles, moved to HSE06's gap, without excitons, local fields, phonons or spin–orbit coupling", "program": "our DFT code"}, "notes": ["The 4f electrons of Nd are held in the core, so every transition from or to them is missing, and the real crystal can absorb light below these onsets.", "The onsets share the error of HSE06's gap. In our tests on 80 compounds of Cu or Ag, HSE06 missed the measured gap by 0.35 eV on average, and was usually too narrow.", "Coordinates of k are in the reciprocal axes of the conventional cell.", "The remaining notes are on the crystal's structure and ground state.", "Nd is calculated as trivalent, with its 4f electrons held in the core, so their moment and levels are left out. Its PAW file is pslibrary's, regenerated with an added f projector that was set by agreement with VASP.", "r²SCAN puts Cu's and Ag's filled d levels too high, so such a compound's gap is typically 0.6 to 1.1 eV too narrow, and can close.", "The ground state's values with spin–orbit coupling are our DFT code's without it, plus the changes that VASP finds in r²SCAN, since our DFT code can't add it with our PAW files that hold 4f electrons in the core."], "values": {"refractive_index_at_long_wavelengths": 2.58, "electronic_permittivity": 6.65, "refractive_index_at_589_nm": 2.75, "refractive_index_at_589_nm_by_polarisation": {"across c": 2.78, "along c": 2.7}, "birefringence_at_long_wavelengths": 0.062, "birefringence_at_589_nm": 0.086, "abbe_number": null, "onset_of_direct_absorption_at_1_per_μm_eV": 2.93, "onset_above_band_gap_eV": 0.18, "onset_of_direct_absorption_at_10_per_μm_eV": 3.25, "direct_absorption_at_589_nm_per_μm": 0, "efficiency_of_an_ideal_solar_cell_0.5_μm_thick_by_direct_absorption_percent": 5.3}, "structure": {"cell": {"a": 10.079, "c": 6.232}, "sites": [["Nd", "6c", 0.144, 0.3589, 0], ["Cu", "2a", 0, 0, 0.0827], ["Sn", "2b", "1/3", "2/3", 0.4294], ["S", "2b", "1/3", "2/3", 0.8096], ["S", "6c", 0.0875, 0.568, 0.26], ["S", "6c", 0.1054, 0.2545, 0.5607]], "relaxed_in": "r²SCAN", "starting_structure": "a calculated one from the Materials Project"}, "ground_state": {"method": "r²SCAN", "program": "our DFT code", "energy_above_hull_meV_per_atom": 0, "magnetic_order_without_4f_moments": "none"}, "notes_on_the_results": {"notes": ["Every transition is moved up by 0.72 eV, which makes the least direct gap 2.75 eV, as in HSE06. That is also its band gap.", "The transition across r²SCAN's least direct gap, at a point near k = (0, 0, 0.36), is forbidden or nearly so: its Kane energy 2|p|²/m is under 0.01 eV. The first transition at that point whose mean Kane energy is 1 eV or more lies 1.31 eV higher.", "Some polarisation reaches 1 per μm at 2.91 eV, and at 3.06 eV all of them do, a spread of 0.15 eV. By axis, it is first reached at 2.91 eV across c and 3.06 eV along c.", "Up to 10 eV, the mean ε₂, smoothed, has peaks of 8.5 at 4.5 eV and 10 at 6.9 eV.", "The mean index rises by 0.1625 from 656 to 486 nm, for an Abbe number of 10.8, which doesn't count, since the crystal absorbs at or near those wavelengths.", "Sunlight (AM1.5G) offers 3.6 mA/cm² above the band gap of 2.75 eV, of which a film 500 nm thick on a mirror, with no reflection at its front, absorbs 2.4. With only the radiative loss of a perfect absorber with that gap, a film's efficiency would be 5.3%."], "on_the_method": {"known_error": "We have no test with 4f electrons held in the core, and in our tests on 54 other crystals with direct gaps over 1.2 eV, it missed the refractive index measured below the gap by 3% on average."}}, "run_times": {"this_property": ["Our DFT code, HSE06 single point with band energies (24 atoms, 36 k-points, bands at 4 k-points): 4.2 min on 32 vCPUs (AMD EPYC).", "Our DFT code, r²SCAN single point with independent-particle optics, 2 runs (24 atoms, 45 k-points): 60 s (1 k-point for the optics, 71 empty bands) and 15 min (132 empty bands) on 4 vCPUs (AMD EPYC).", "Together these used 3.3 vCPU-hours."]}}